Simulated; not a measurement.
{"series": "Capture at the levels of Ta_i in 4H-SiC", "what_changes": "the charge", "about": "These values are gathered from the members' own records, and the series may have further members that aren't given here. A pair of members is compared in the methods that have both. The methods disagree on it if two put it in opposite orders, each by more than any stated margin, and it's otherwise too close to tell if one is within that margin. Signs are counted likewise. A percentage is null where the mean size is within the margin. Agreement between methods doesn't show that they're right.", "quantities": [{"quantity": "the level above the valence band, in eV", "methods_and_checks": ["DFT, in supercells of 120 to 224 sites, with the screened hybrid HSE06, r²SCAN with 1/ε∞ of exact exchange (DD-r²SCAN), the middle-range hybrid HISS and plain r²SCAN. Each has its own band edges and its own curves, along the line between the two charges' minima. A small v is a vacancy. HSE06's levels passed their lab check, missing 55 measured ones, mostly in Si, Ge and GaN, by 0.13 eV on average (10% of the gap), while HISS's and r²SCAN's failed it. HSE06's differences within a host missed by 0.14 eV, nearly their own mean size, its only three in oxides were about 0.4 eV too shallow, and no gate oxide or silicon nitride was checked."], "members": [{"member": "(+4/+3)", "note": "Its own record has further notes. It's outside the gap in r²SCAN."}, {"member": "(+3/+2)", "HSE06": 1.11, "DD-r²SCAN": 1.16, "HISS": 1.39}, {"member": "(+2/+1)", "note": "Its own record has further notes.", "HSE06": 1.68, "HISS": 2.03, "r²SCAN": 1.26}, {"member": "(+1/0)", "note": "Its own record has further notes.", "DD-r²SCAN": 2.5, "HISS": 2.76, "r²SCAN": 1.96}, {"member": "(0/-1)", "HSE06": 2.75, "DD-r²SCAN": 2.95, "HISS": 3.21, "r²SCAN": 2.34}]}, {"quantity": "the mean of the two charges' relaxation energies, in eV", "methods_and_checks": ["DFT, in supercells of 120 to 224 sites, with the screened hybrid HSE06, r²SCAN with 1/ε∞ of exact exchange (DD-r²SCAN), the middle-range hybrid HISS and plain r²SCAN. Each has its own band edges and its own curves, along the line between the two charges' minima. A small v is a vacancy. These missed their lab check: 20 in HSE06, mostly in GaN, were too large by 0.17 eV on average (53% of their mean), as an offset and not a factor, though changes within a host were good to 28%."], "members": [{"member": "(+4/+3)", "note": "Its own record has further notes."}, {"member": "(+3/+2)", "DD-r²SCAN": 0.45, "HISS": 0.48, "r²SCAN": 0.41}, {"member": "(+2/+1)", "note": "Its own record has further notes.", "HSE06": 0.32, "DD-r²SCAN": 0.33, "HISS": 0.36, "r²SCAN": 0.3}, {"member": "(+1/0)", "note": "Its own record has further notes.", "HSE06": 0.51, "DD-r²SCAN": 0.54, "r²SCAN": 0.5}, {"member": "(0/-1)", "HISS": 0.44, "r²SCAN": 0.35}]}, {"quantity": "the classical barrier to capturing an electron, in eV, where the level is in the gap and the curves give one under 2.5", "methods_and_checks": ["DFT, in supercells of 120 to 224 sites, with the screened hybrid HSE06, r²SCAN with 1/ε∞ of exact exchange (DD-r²SCAN), the middle-range hybrid HISS and plain r²SCAN. Each has its own band edges and its own curves, along the line between the two charges' minima. A small v is a vacancy. These missed their lab check: half of 16 in HSE06 were 0.12 to 2.3 eV where the measured activation energy is under 0.09, so a high one doesn't show that the real capture is slow."], "members": [{"member": "(+4/+3)", "note": "Its own record has further notes. HSE06's is not found, as too few points count."}, {"member": "(+3/+2)", "note": "HSE06's, DD-r²SCAN's, HISS's and r²SCAN's rest on an extended curve."}, {"member": "(+2/+1)", "note": "Its own record has further notes. HSE06's is not found, as the level stops moving. DD-r²SCAN's and HISS's rest on an extended curve."}, {"member": "(+1/0)", "note": "Its own record has further notes. HSE06's is 0.1 to 0.2, by where the extension begins. r²SCAN's rests on an extended curve."}, {"member": "(0/-1)", "HSE06": 0.0, "HISS": 0.0, "r²SCAN": 0.0}]}, {"quantity": "the classical barrier to capturing a hole, in eV, where the level is in the gap and the curves give one under 2.5", "methods_and_checks": ["DFT, in supercells of 120 to 224 sites, with the screened hybrid HSE06, r²SCAN with 1/ε∞ of exact exchange (DD-r²SCAN), the middle-range hybrid HISS and plain r²SCAN. Each has its own band edges and its own curves, along the line between the two charges' minima. A small v is a vacancy. These missed their lab check: half of 16 in HSE06 were 0.12 to 2.3 eV where the measured activation energy is under 0.09, so a high one doesn't show that the real capture is slow."], "members": [{"member": "(+4/+3)", "note": "Its own record has further notes.", "DD-r²SCAN": 0.0, "HISS": 0.0}, {"member": "(+3/+2)", "r²SCAN": 0.06}, {"member": "(+2/+1)", "note": "Its own record has further notes. HSE06's, DD-r²SCAN's, HISS's and r²SCAN's rest on an extended curve."}, {"member": "(+1/0)", "note": "Its own record has further notes. HSE06's is over 2.5."}, {"member": "(0/-1)", "note": "HSE06's is over 2.5."}]}]}